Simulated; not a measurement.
{"formula": "CaHI", "space_group": "P4/nmm", "property": "one free layer's structure and bands, and the energy to peel it off the crystal", "method": {"name": "r²SCAN+rVV10, with HSE06 for the gap that is marked so", "program": "dft", "known_error": "In our tests its exfoliation energies lay within the wide scatter of measurements for three crystals and 35% under the one measurement for a fourth, the gaps of 11 monolayers were on average a fifth narrower than tunnelling spectra give on a substrate (which itself narrows them), and the ionisation energies of three dichalcogenides were within 0.15 eV of the usual values on a substrate, so that with the narrow gaps their affinities came out 0.4 to 0.6 eV too large, while wide-gap BN's ionisation energy was 1.5 eV too small. Those tests were all without HSE06."}, "notes": ["The layer's other figures leave out spin–orbit coupling.", "The shortest contact between the crystal's layers is I–I.", "The layer was relaxed with about 14 Å of vacuum between its images, keeping its symmetry, and wasn't tested for distortions or unstable vibrations. Its cell is converged to about 0.3% by its stress, with any steps made between relaxations in fixed cells.", "The space group and the ground state are the bulk crystal's, as are the sizes of the errors in the later notes, though their warnings about the method hold for the layer too.", "The remaining notes are on the crystal's structure and ground state.", "The gap in r²SCAN+rVV10 is typically 20 to 30% too narrow, by our tests.", "With spin–orbit coupling a gap in r²SCAN+rVV10 is usually too narrow, so it needn't be nearer the real one than the gap without."], "caution": "Some of these results are doubtful; see the notes after them.", "structure": {"free_layer": {"layer_group_in_its_standard_setting": "p4/nmm", "cell": {"a": 3.992, "b": 3.992, "gamma": 90.0}, "columns": ["element", "x", "y", "height_Å"], "atoms": [["Ca", 0.5, 0.5, -1.218], ["Ca", 0.0, 0.0, 1.218], ["H", 0.0, 0.5, 0.0], ["H", 0.5, 0.0, 0.0], ["I", 0.0, 0.0, -2.806], ["I", 0.5, 0.5, 2.806]], "relaxed_in": "r²SCAN+rVV10"}, "bulk_crystal": {"origin_choice": 2, "cell": {"a": 4.002, "c": 8.773}, "sites": [["Ca", "2c", 0.25, 0.25, 0.1382], ["H", "2a", 0.75, 0.25, 0], ["I", "2c", 0.25, 0.25, 0.6826]], "relaxed_in": "r²SCAN+rVV10", "starting_structure": "a measured one from the Crystallography Open Database"}}, "values": {"exfoliation_energy_meV_per_Å2": 15.1, "exfoliation_energy_meV_per_atom": 40, "layer_band_gap_eV": 4.32, "layer_gap_is_direct": false, "layer_least_direct_gap_eV": 4.48, "layer_valence_top_at": "X", "layer_conduction_bottom_at": "Γ", "layer_band_gap_hse06_eV": 4.88, "layer_band_gap_with_spin_orbit_eV": 4.16, "layer_ionisation_energy_eV": 6.81, "layer_electron_affinity_eV": 2.49, "layer_magnetic_order": "none", "layer_thickness_between_outermost_nuclei_Å": 5.61, "layer_strain_when_freed_percent": -0.2, "layer_spacing_in_the_crystal_Å": 8.77, "shortest_contact_between_layers_Å": 4.27}, "ground_state": {"method": "r²SCAN+rVV10", "program": "dft", "energy_above_hull_meV_per_atom": 0, "magnetic_order": "none"}, "notes_on_the_results": {"notes": ["Where the edges lie is less sure than the gap, since other valleys may come close.", "In HSE06, by the DFT code, at the same positions and without spin–orbit coupling, the layer's gap is 4.88 eV, indirect by 0.24 eV. The crystal's gap in HSE06 is 4.12 eV.", "In the DFT code's r²SCAN+rVV10, the layer's gap is 4.16 eV with spin–orbit coupling and 4.32 eV without."]}, "run_times": {"this_property": ["r²SCAN+rVV10 single point, 5 runs (6 atoms): from 4 s (25 k-points, cell with vacuum) to 8 s (144 k-points) on 4 vCPUs (AMD EPYC), summing to 27 s.", "r²SCAN+rVV10 relaxation in a fixed cell, 3 runs (6 atoms, 36 k-points, cell with vacuum, 4 steps): 6 to 10 s each on 4 vCPUs (AMD EPYC), summing to 24 s.", "r²SCAN+rVV10 single point with band energies, 4 runs (6 atoms, cell with vacuum): from 6 s (36 k-points, bands at 15 k-points) to 17 s (36 k-points, bands at 40 k-points) on 4 vCPUs (AMD EPYC), summing to 44 s.", "HSE06 single point with band energies, 2 runs (6 atoms): 12 s (75 k-points, bands at 4 k-points) and 14 s (25 k-points, bands at 5 k-points, cell with vacuum) on 16 vCPUs (AMD EPYC).", "r²SCAN+rVV10+SOC single point with band energies, 2 runs (6 atoms, 25 k-points, cell with vacuum): 8 s (bands at 13 k-points) and 8 s (with a search for the band edges over many further k-points) on 16 vCPUs (AMD EPYC).", "Together these used 18 vCPU-minutes."]}}